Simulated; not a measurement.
{"formula": "Cs2LiCdF6", "space_group": "Fm-3m", "property": "relaxed structure and formation energy", "method": {"name": "r²SCAN", "program": "dft", "known_error": "On oxides and halides in our tests, it missed measured formation enthalpies by 0.07 eV per atom and volumes by 1% on average. Its competing phases and elements may have used any of our builds. Put on one zero, their energies agreed within 0.13 meV per atom in nine of ten, but about one magnetic run in fifty ended in another state."}, "notes": ["A learned potential took the relaxation's first steps, and DFT finished it. No distortion of lower symmetry was looked for, except any that an order of spins or orbitals brings, so the crystal may be unstable against one.", "The hull is built from a list of measured and predicted phases of these elements, in the same method. Most of those were relaxed by a learned potential and then loosely by DFT, which in a few left the potential's cell as it was.", "The states at the Fermi level are averaged over about 0.1 eV.", "The formation energy is relative to bcc Cs, bcc Li, hcp Cd and F₂ molecules.", "Our list of phases has no other structure of this formula, so none was compared.", "Without a U, r²SCAN can turn an insulating oxide or halide with moments into a metal.", "r²SCAN can give a metal moments that are too large, or that the real one lacks, and can choose the wrong order."], "caution": "Some of these results are doubtful; see the notes after them.", "structure": {"cell": {"a": 8.689}, "sites": [["Cs", "8c", 0.25, 0.25, 0.25], ["Li", "4a", 0, 0, 0], ["Cd", "4b", 0.5, 0.5, 0.5], ["F", "24e", 0.2501, 0, 0]], "relaxed_in": "r²SCAN", "before_relaxation": {"source": "a calculated one from the Alexandria database", "space_group": "Fm-3m", "cell": {"a": 8.849}, "sites": [["Cs", "8c", 0.25, 0.25, 0.25], ["Li", "4a", 0, 0, 0], ["Cd", "4b", 0.5, 0.5, 0.5], ["F", "24e", 0.2498, 0, 0]]}}, "values": {"formation_energy_eV_per_atom": -2.56, "energy_above_hull_meV_per_atom": 54, "cohesive_energy_eV_per_atom": 3.49, "band_gap_eV": 0.0, "states_at_fermi_level_per_eV_per_atom": 0.49, "unenhanced_sommerfeld_coefficient_mJ_per_K2_per_mol_of_atoms": 1.14, "density_g_per_cm3": 5.05, "volume_Å3_per_atom": 16.4, "magnetic_order": "ferromagnetic", "kind_of_order_is_decided_in_this_method": true, "net_moment_μB_per_formula_unit": 1.0, "dimensions_of_bonding": 3, "is_polar": false, "nearest_neighbours_Å": {"Cd–F": 2.17, "Li–F": 2.17, "Cs–F": 3.07}, "neighbours": {"Cs": "12 F at 3.07 Å [CsF₁₂ cuboctahedron]", "Li": "6 F at 2.17 Å [LiF₆ octahedron]", "Cd": "6 F at 2.17 Å [CdF₆ octahedron]", "F": "1 Cd at 2.17 Å, 1 Li at 2.17 Å and 4 Cs at 3.07 Å"}, "shortest_distances_of_other_pairs_Å": {"Cs–Li": 3.76, "Cs–Cd": 3.76}, "lowest_mixture_of_other_formulas": [{"formula": "CsCdF3", "space_group": "Pm-3m", "share_of_atoms": 0.5, "formation_energy_eV_per_atom": -2.729, "structure_is_from": "the Materials Project"}, {"formula": "CsF2", "space_group": "I4/mmm", "share_of_atoms": 0.3, "formation_energy_eV_per_atom": -2.049, "structure_is_from": "Alexandria"}, {"formula": "LiF", "space_group": "Fm-3m", "share_of_atoms": 0.2, "formation_energy_eV_per_atom": -3.171, "structure_is_from": "the Materials Project"}], "energy_above_that_mixture_meV_per_atom": 54}, "notes_on_the_results": {"notes": ["Through its 6 F, Li shares corners with 6 Cd. Through its 6 F, Cd shares corners with 6 Li. That count leaves out Cs.", "The Cd ions lie on a symmetry axis and, by a rough count from the net moment, may have their d level partly filled. Uniform strains that split it led to no clearly lower state, but no run started from a Jahn–Teller distortion that alternates from ion to ion. So r²SCAN could have missed a gap that needs such a distortion, or an order of the orbitals or charges."]}, "run_times": {"relaxation_and_ground_state": ["The learned potential PET-MAD, first guess at the structure, which DFT may not use (10 atoms): 10 s on 4 vCPUs (AMD EPYC).", "r²SCAN single point, 10 runs (10 atoms): from 6 s (256 k-points, spin-polarised, light settings) to 16 s (8×8×8 k-mesh, spin-polarised) on 4 vCPUs (Intel Xeon), summing to 98 s.", "r²SCAN single point, 5 runs (spin-polarised): from 8 s (20 atoms, 108 k-points, light settings) to 27 s (40 atoms, 128 k-points) on 16 vCPUs (Intel Xeon), summing to 79 s.", "r²SCAN relaxation, 2 runs (spin-polarised): 10 s (20 atoms, 108 k-points, 4 steps) and 12 s (10 atoms, 6×6×6 k-mesh, 5 steps) on 16 vCPUs (Intel Xeon).", "r²SCAN single point with band energies (10 atoms, 8×8×8 k-mesh, bands at 68 k-points, spin-polarised): 13 s on 16 vCPUs (Intel Xeon).", "r²SCAN single point with band energies (10 atoms, 8×8×8 k-mesh, bands at 2 k-points, spin-polarised): 11 s on 4 vCPUs (Intel Xeon).", "Together these used 38 vCPU-minutes."]}}